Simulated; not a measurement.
{"formula": "MgZnTe2", "space_group": "Pmn2_1", "property": "piezoelectric response", "method": {"name": "r²SCAN+rVV10, from the Berry phases and stresses of strained cells, the Born charges and the vibrations at Γ, at 0 K, with the response to a field in r²SCAN", "program": "dft", "known_error": "In our tests of r²SCAN on three crystals like wurtzite, d₃₃ was 2 to 20% from the measured one, and a soft crystal's coefficients, or those whose electrons' and atoms' parts largely cancel, can be much further off."}, "notes": ["The coefficients are the independent ones of one domain, in Voigt's notation, with x along a and y in the plane of a and b. e is for a held strain, and d for a free crystal. Both change sign in the inverted crystal.", "The values leave out spin–orbit coupling.", "The remaining notes are on the crystal's structure and ground state.", "The gap in r²SCAN+rVV10 is typically 20 to 30% too narrow, by our tests.", "With spin–orbit coupling a gap in r²SCAN+rVV10 is usually too narrow, so it needn't be nearer the real one than the gap without."], "caution": "Some of these results are doubtful; see the notes after them.", "structure": {"cell": {"a": 4.396, "b": 7.728, "c": 7.226}, "sites": [["Mg", "2a", 0, 0.086, 0], ["Zn", "2a", 0, 0.4233, 0.4981], ["Te", "2a", 0, 0.0997, 0.617], ["Te", "2a", 0, 0.4262, 0.1305]], "relaxed_in": "r²SCAN+rVV10", "starting_structure": "a calculated one from the Alexandria database"}, "values": {"largest_longitudinal_e_C_per_m2": 0.12, "largest_longitudinal_d_pC_per_N": 2.4, "largest_shear_d_pC_per_N": 4.1, "size_of_hydrostatic_d_pC_per_N": 0.1, "largest_longitudinal_g_mV_m_per_N": 30.6, "largest_thickness_coupling_k2_percent": 0.2, "largest_shear_thickness_coupling_k2_percent": 0.5, "largest_clamped_film_e31f_C_per_m2": 0.12, "largest_harvesting_figure_GPa": 0.19, "e_C_per_m2": {"e15": 0.06, "e24": 0.06, "e31": 0.05, "e32": 0.08, "e33": -0.12}, "d_pC_per_N": {"d15": 3.8, "d24": 4.0, "d31": 0.9, "d32": 1.7, "d33": -2.4}, "elastic_constants_GPa": {"C11": 69.1, "C12": 34.6, "C13": 26.3, "C22": 71.6, "C23": 30.1, "C33": 78.5, "C44": 15.1, "C55": 14.6, "C66": 15.7}}, "ground_state": {"method": "r²SCAN+rVV10", "program": "dft", "energy_above_hull_meV_per_atom": 21, "magnetic_order": "none"}, "notes_on_the_results": {"notes": ["The longitudinal e is largest in size along c, at −0.12 C/m². Of that, +0.58 comes from the electrons with the atoms held, and −0.70 from the atoms' shifts, to which the vibration at 246 cm⁻¹ (84% Mg and 16% Te, by kinetic energy) gives −0.40.", "A plate's most nearly longitudinal thickness vibration has a coupling k² of up to 0.2%, with the plate's normal along c. Along it, the static permittivity with the cell held is 9.0, and the stiffness against stretching is 79 GPa. A shear thickness vibration's k² is up to 0.5%, with the normal along (x, y, z) = (0.00, 0.52, 0.85). Its motion is along (x, y, z) = (0.00, 0.90, −0.44), with an e of 0.09 C/m² in size and a stiffness at zero field of 20.5 GPa. The static permittivity along that normal is 8.8.", "In a film that its substrate holds in the plane, the transverse coefficient e₃₁,f, which is the charge on its faces for a stretch in the plane, is up to 0.12 C/m² in size, with the film's normal along c. With that normal, e₃₁,f is +0.12 C/m² for a stretch along (x, y, z) = (0.00, 1.00, 0.00), against +0.09 for one across that. Of the +0.12, −0.51 comes from the electrons with the atoms held, and +0.63 from the atoms' shifts, to which the vibration at 246 cm⁻¹ (84% Mg and 16% Te, by kinetic energy) gives +0.36. The harvesting figure e₃₁,f²/ε is up to 0.19 GPa, with the normal along c, where the film's relative permittivity is 9.0.", "In size, the largest longitudinal d is 2.4 pC/N, along c. The largest voltage coefficient g of a plate with electrodes on its faces, which is d over the free crystal's permittivity, both along its normal, is 30.6 mV m/N, along c. The largest shear coefficient of any cut is 4.1 pC/N in size, with the field along (x, y, z) = (0.00, 0.50, 0.87), and the shear in a plane that contains the field. The hydrostatic coefficient, which is the polarisation that an equal pressure on all sides gives, is 0.1 pC/N in size. For a field along the polar axis, in whichever sense gives the larger result, the least of the three principal strain coefficients is −1.7 pC/N.", "The electrons' and the atoms' parts largely cancel, so e and the figures that follow from it are rough.", "The remaining notes are on the crystal's structure and ground state.", "Another structure of this formula, one from Alexandria in space group I-42d, lies 5 meV per atom below the crystal."]}, "run_times": {"this_property": ["r²SCAN+rVV10 finite-difference Γ-point phonons with their ground state (8 atoms, 60 k-points): 44 s on 16 vCPUs (AMD EPYC).", "r²SCAN DFPT permittivity and Born charges with their ground state (8 atoms, 60 k-points, 200-point k-mesh for the density and further k-points of its own for the field's response): 43 s on 16 vCPUs (AMD EPYC).", "r²SCAN+rVV10 single point with Berry-phase polarisation, 7 runs (8 atoms, 96 k-points): 13 to 17 s each on 4 vCPUs (AMD EPYC), summing to 1.8 min.", "Together these used 30 vCPU-minutes."]}}